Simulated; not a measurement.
{"formula": "Zr6RhN", "space_group": "P-1", "property": "optical response and colour of a metal", "method": {"name": "r²SCAN", "program": "dft", "known_error": "In our tests on 21 metals, its reflectance near 633 nm missed the measured one by 4 percentage points in the median, but by 19 to 28 in copper, TiN and AuAl₂, and in an earlier test by 38 in VN."}, "notes": ["The spectrum is that of independent particles, without local fields or spin–orbit coupling. The free electrons' damping isn't calculated, but taken as 0.1 eV. The transitions between bands are smeared by 0.1 eV, and their lifetimes, which would smooth peaks and dips, are left out.", "A reflectance is a flat surface's at normal incidence, and the colour is that of its mirror reflection in daylight. They and ε are means over polarisations. The film is free-standing and has that mean ε, and the sunlight is AM1.5G. The sphere is far smaller than the wavelength, and a value for a range is a mean over photon energy.", "The lowest plasmon is taken as the first energy at which ε₁ rises through zero with an ε₂ under 2, or under 5 if that zero is sharp. The strongest peak of energy loss can lie far higher. Over 8 eV ε₁ often grazes zero, so the plasmon can be many eV wide, and another zero could have counted. Its energy hasn't been tested against measurement."], "values": {"unscreened_plasma_energy_of_free_electrons_eV": 2.65, "least_unscreened_plasma_energy_over_polarisations_eV": 2.21, "polarisation_of_plasmon_and_onset": "in the direction in which the crystal conducts best", "lowest_plasmon_eV": 15.4, "interband_onset_eV": null, "reflectance_percent": {"450 nm": 52, "550 nm": 55, "633 nm": 56, "650 nm": 56}, "permittivity_at_633_nm": {"ε1": 0.75, "ε2": 24}, "interband_ε2": {"0.5 eV": 67, "0.75 eV": 49, "1 eV": 37, "1.25 eV": 32, "1.5 eV": 29, "2 eV": 23, "3 eV": 15, "5 eV": 8.1}, "colour_CIELAB": {"L*": 79, "a*": 0, "b*": 2, "C*": 2}, "sunlight_absorbed_by_an_opaque_piece_percent": 42, "daylight_through_a_10_nm_film_percent": 21, "width_of_hyperbolic_range_eV": 0.0, "absorption_of_a_small_sphere_in_water_um2_per_um3": {"400 to 700 nm": 14, "700 to 1350 nm": 4.6}, "mean_interband_ε2_from_800_to_2500_nm": 41}, "structure": {"cell": {"a": 5.098, "b": 5.726, "c": 5.866, "alpha": 97.5, "beta": 113.49, "gamma": 90.83}, "sites": [["Zr", "2i", 0.1066, 0.6351, 0.2402], ["Zr", "2i", 0.2616, 0.1773, 0.5168], ["Zr", "2i", 0.4359, 0.7095, 0.84], ["Rh", "1a", 0, 0, 0], ["N", "1h", 0.5, 0.5, 0.5]], "relaxed_in": "r²SCAN", "starting_structure": "a calculated one from the Alexandria database"}, "ground_state": {"method": "r²SCAN", "program": "dft", "energy_above_hull_meV_per_atom": 70, "magnetic_order": "none"}, "notes_on_the_results": {"notes": ["The free electrons' plasma energy is 2.65 eV (3.1 at 61° from c, 2.5 at 32° from a and 2.2 at 39° from c). The plasmon is given for light polarised in the direction in which the crystal conducts best. That polarisation's ε₁ first rises through zero at 1.24 eV, but with an ε₂ of 31 that is too damped to count as a plasmon. The lowest zero that is sharp, or has little loss, is the plasmon at 15.40 eV.", "For light polarised in the direction in which the crystal conducts best, the ε₂ of the transitions between bands is already over 1 at 0.3 eV, the lowest energy that is looked at, so no onset is given. A clear window, in which it stays under 1 just above the plasmon, is looked for only where the plasmon lies under 5 eV.", "At 633 nm, by axis, ε is −2.2 + 23i at 7° from a, −0.25 + 27i at 45° from c and 4.7 + 21i at 33° from b. Depending on the polarisation, the reflectance runs from 51 to 60%, a contrast of 8 points by the unrounded values.", "The absorption of a small sphere of it in water has no strong, clear peak between 0.5 and 5 eV, but rises to 64 μm² per μm³ by 5 eV. The sphere's plasmon needs ε₁ near −3.5 and a small ε₂.", "From 1.52 eV to 3.40 eV, ε₁ is negative for one polarisation and positive for another, and that is the widest of several such stretches. But to count as hyperbolic it has to be larger in size than ε₂ in both, and no such range is 0.05 eV wide. Within that stretch it comes nearest at 2.29 eV, where ε is −4.9 + 24i at 33° from c and 4.1 + 20i at 22° from b."]}, "run_times": {"this_property": ["r²SCAN single point with independent-particle optics (8 atoms, 392 k-points, 196-point k-mesh for the optics, 129 bands, k·p interpolation between the k-points): 79 s on 16 vCPUs (AMD EPYC)."]}}